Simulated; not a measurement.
{"formula": "Zr4As3P", "space_group": "R-3m", "property": "Bader charges", "method": {"name": "r²SCAN, with Bader's analysis of the density", "program": "our DFT code", "known_error": "In our tests on over 100 crystals, our DFT code's and VASP's mean charges of an element differed by 0.01 e in the median, and by about 0.3 e at most, in perchlorates, where our DFT code's match a calculation with all the electrons."}, "notes": ["Sites are numbered by element in the order of the structure's list, and are given only where an element's atoms differ by 0.05 e or more.", "A Bader charge is not an oxidation state: in a salt it's usually smaller, and in an alloy it also counts how the atoms share the space.", "Our own script averages the atoms' charges, and gives any maximum of the density on a bond between two like atoms of a non-metal or metalloid to those atoms.", "Electrons between the atoms, as in an electride, count as an atom's unless the density has a maximum there."], "caution": "The crystal's structure or ground state is in some doubt; see the notes after the results.", "values": {"mean_charges_e": {"Zr": 1.69, "As": -1.63, "P": -1.86}, "charges_of_unlike_sites_e": {"As1": -1.71, "As2": -1.59}, "mean_basin_volumes_Å3": {"Zr": 14.2, "As": 26.1, "P": 23.7}}, "structure": {"cell": {"a": 3.822, "c": 37.719}, "sites": [["Zr", "6c", 0, 0, 0.1294], ["Zr", "6c", 0, 0, 0.3743], ["As", "3a", 0, 0, 0], ["As", "6c", 0, 0, 0.2488], ["P", "3b", 0, 0, 0.5]], "relaxed_in": "r²SCAN", "starting_structure": "a calculated one from the Alexandria database"}, "ground_state": {"method": "r²SCAN", "program": "our DFT code", "energy_above_hull_meV_per_atom": 75, "magnetic_order": "none"}, "notes_on_the_results": {"notes": ["The remaining notes are on the crystal's structure and ground state.", "Another structure of this formula, one from OQMD in space group P-3m1, lies 74 meV per atom below the crystal."]}, "run_times": {"this_property": ["Our DFT code, r²SCAN single point with Bader charges (8 atoms, 675 k-points): 14 s on 4 vCPUs (AMD EPYC)."]}}